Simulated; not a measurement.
{"formula": "Pd2GeSi", "space_group": "P2_1/m", "property": "orbital make-up of the electronic states", "method": {"name": "r²SCAN, with Löwdin's projections of the states", "program": "our DFT code", "known_error": "In our tests on 61 crystals, our DFT code and VASP agreed within 0.05 eV on a centre and 1 point on a share nine times in ten, but another choice of orbitals often changes a share by 10 to 60% of itself, and typically moves a centre by 0.1 eV, or by 0.3 for an early metal's d and 0.7 for a metal's p."}, "notes": ["Our DFT code projects the states on free atoms' orbitals, made orthogonal by Löwdin's method, and our own script averages over energy, so counts and shares are approximate.", "A shell's centre is the mean energy of the middle 80% of its filled states, over all its element's atoms, and its marks are the means around their 10% and 90% points. Its count includes its share of the bonds, so a formally empty shell has one too.", "Energies are from the Fermi level, and states are counted down to −12 eV, or −17 for Ge 4s, Ge 4p and Si 3p. A shell may have gaps between its marks, so its centre is a mean and needn't be a level. Weight in a distant band can pull a mark far out, and the centre too.", "Densities of states are of both spins, and are converged to about 5%, except beside narrow peaks and in dips. Those at the Fermi level are averaged over about 0.1 eV, so beside a steep edge they take in its tail.", "The rest of the states lies in shells that aren't named, such as most elements' outer s, or in no orbital, as between the atoms. Most metals' empty p shells aren't projected on, so their neighbours' counts and shares take in part of that weight."], "values": {"filled_shells": {"Pd 4d": {"electrons_per_atom": 9.2, "centre_eV": -4.34, "lower_mark_eV": -6.4, "upper_mark_eV": -2.5}, "Ge 4s": {"electrons_per_atom": 1.5, "centre_eV": -8.96, "lower_mark_eV": -11.6, "upper_mark_eV": -2.4}, "Ge 4p": {"electrons_per_atom": 2.7, "centre_eV": -4.05, "lower_mark_eV": -7.9, "upper_mark_eV": -1.0}, "Si 3p": {"electrons_per_atom": 2.6, "centre_eV": -4.35, "lower_mark_eV": -7.8, "upper_mark_eV": -1.1}}, "states_at_the_fermi_level_per_eV_per_atom": 0.25, "mean_states_per_eV_per_atom_in_ranges_from_the_fermi_level": {"−1.5 to 0 eV": 0.28, "−0.3 to 0 eV": 0.25, "0 to 0.3 eV": 0.29, "0 to 1.5 eV": 0.34}, "shares_at_the_fermi_level_percent": {"Pd 4d": 32, "Ge 4p": 25, "Si 3p": 23, "Ge 4s": 7, "the rest": 12}, "states_at_the_fermi_level_per_eV_per_atom_of_its_element": {"Pd 4d": 0.16, "Ge 4s": 0.07, "Ge 4p": 0.25, "Si 3p": 0.24}}, "structure": {"cell": {"a": 5.667, "b": 3.506, "c": 6.228, "beta": 90.1}, "sites": [["Pd", "2e", 0.001, 0.25, 0.2038], ["Pd", "2e", 0.4933, 0.25, 0.3187], ["Ge", "2e", 0.3185, 0.25, 0.9227], ["Si", "2e", 0.8178, 0.25, 0.5723]], "relaxed_in": "r²SCAN", "starting_structure": "a calculated one from the Open Quantum Materials Database"}, "ground_state": {"method": "r²SCAN", "program": "our DFT code", "energy_above_hull_meV_per_atom": 48, "magnetic_order": "none"}, "notes_on_the_results": {"notes": ["Within 1.5 eV of the Fermi level the density of states, per eV and atom and averaged over about 0.1 eV, is highest (0.43) at the lower end of that range. Within 1.5 eV of the Fermi level it is lowest (0.23) at −0.50 eV."]}, "run_times": {"this_property": ["Our DFT code, r²SCAN single point with density of states (8 atoms, 360 k-points, 2,508-point k-mesh for the density of states): 34 s on 16 vCPUs (AMD EPYC)."]}}